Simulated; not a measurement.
{"formula": "BaSrNiZn", "space_group": "R3m", "property": "orbital make-up of the electronic states", "method": {"name": "r²SCAN+rVV10, with Löwdin's projections of the states", "program": "our DFT code", "known_error": "In our tests on 61 crystals, our DFT code and VASP agreed within 0.05 eV on a centre and 1 point on a share nine times in ten, but another choice of orbitals often changes a share by 10 to 60% of itself, and typically moves a centre by 0.1 eV, or by 0.3 for an early metal's d and 0.7 for a metal's p."}, "notes": ["Our DFT code projects the states on free atoms' orbitals, made orthogonal by Löwdin's method, and our own script averages over energy, so counts and shares are approximate.", "A shell's centre is the mean energy of the middle 80% of its filled states, over all its element's atoms, and its marks are the means around their 10% and 90% points. Its count includes its share of the bonds, so a formally empty shell has one too.", "In our tests against measurement (in arXiv:1505.05245 and arXiv:2007.11150), r²SCAN put the d states of Zn and Cd 1.6 to 3.2 eV too high.", "Energies are from the Fermi level, and states are counted down to −12 eV, or −17 for Ba 5p and Zn 3d. A shell may have gaps between its marks, so its centre is a mean and needn't be a level. Weight in a distant band can pull a mark far out, and the centre too.", "Densities of states are of both spins, and are converged to about 5%, except beside narrow peaks and in dips. Those at the Fermi level are averaged over about 0.1 eV, so beside a steep edge they take in its tail.", "The rest of the states lies in shells that aren't named, such as most elements' outer s, or in no orbital, as between the atoms. Most metals' empty p shells aren't projected on, so their neighbours' counts and shares take in part of that weight.", "The empty d shells of Ba and Sr are projected on for the shares, and not for the counts.", "The d shells of Ba and Sr are wide enough to take in part of the neighbours' states, so their weight at the Fermi level can be too high.", "These states are calculated without spin–orbit coupling, which would split Ba 5p."], "values": {"filled_shells": {"Ba 5p": {"electrons_per_atom": 6.0, "centre_eV": -14.21, "lower_mark_eV": -14.5, "upper_mark_eV": -14.1}, "Ni 3d": {"electrons_per_atom": 9.2, "centre_eV": -1.53, "lower_mark_eV": -2.0, "upper_mark_eV": -1.0}, "Zn 3d": {"electrons_per_atom": 10.0, "centre_eV": -7.43, "lower_mark_eV": -7.5, "upper_mark_eV": -7.4}}, "states_at_the_fermi_level_per_eV_per_atom": 0.54, "mean_states_per_eV_per_atom_in_ranges_from_the_fermi_level": {"−1.5 to 0 eV": 1.17, "−0.3 to 0 eV": 0.47, "0 to 0.3 eV": 1.1, "0 to 1.5 eV": 1.12}, "shares_at_the_fermi_level_percent": {"Ba 5d": 28, "Sr 4d": 24, "Ni 3d": 14, "the rest": 33}, "states_at_the_fermi_level_per_eV_per_atom_of_its_element": {"Ba 5d": 0.61, "Sr 4d": 0.53, "Ni 3d": 0.31, "Zn 3d": 0.007}}, "structure": {"cell": {"a": 4.295, "c": 24.539}, "sites": [["Ba", "3a", 0, 0, 0], ["Sr", "3a", 0, 0, 0.17], ["Ni", "3a", 0, 0, 0.4205], ["Zn", "3a", 0, 0, 0.7554]], "relaxed_in": "r²SCAN+rVV10", "starting_structure": "a calculated one from the Alexandria database"}, "ground_state": {"method": "r²SCAN+rVV10", "program": "our DFT code", "energy_above_hull_meV_per_atom": 35, "magnetic_order": "none"}, "notes_on_the_results": {"notes": ["Within 1.5 eV of the Fermi level the density of states, per eV and atom and averaged over about 0.1 eV, is highest (4.40) at −1.45 eV. It stays above half of that from −1.63 to −1.27 eV, which reaches beyond those 1.5 eV. Within 1.5 eV of the Fermi level it is lowest (0.19) at −0.80 eV."]}, "run_times": {"this_property": ["Our DFT code, r²SCAN+rVV10 single point with density of states, 2 runs (4 atoms, 10×10×10 k-mesh, 18×18×18 k-mesh for the density of states): 32 to 33 s each on 16 vCPUs (AMD EPYC).", "Of these, the runs added for the analysis of the shells (methods run: r²SCAN+rVV10) used 8.8 vCPU-minutes.", "Of these, the runs added for the analysis of the Fermi level (methods run: r²SCAN+rVV10) used 8.5 vCPU-minutes.", "A calculation may also rest on runs that weren't added for it."]}}